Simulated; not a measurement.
{"formula": "Rb2KInF6", "space_group": "I4/m", "property": "lattice thermal conductivity", "of": {"temperature_K": 300}, "method": {"name": "harmonic phonons by finite displacements in r²SCAN", "program": "Our DFT code for the forces and phonopy 4.13 for the interpolation, with our own scripts for the force constants and sums", "known_error": "In our tests of r²SCAN, 11 of 136 crystals with a measured structure had an imaginary mode, and in 7 crystals whose lowest mode was at 20i to 73i cm⁻¹, VASP's lay within 9 cm⁻¹ of it."}, "notes": ["Wavevectors q are in the reciprocal axes of the conventional cell.", "The remaining notes are on the crystal's structure and ground state.", "The gap of a halide in r²SCAN is typically 25 to 35% too narrow, by our tests."], "caution": "Some of these results are doubtful; see the notes after them.", "structure": {"cell": {"a": 6.35, "c": 9.264}, "sites": [["Rb", "4d", 0, 0.5, 0.25], ["K", "2a", 0, 0, 0], ["In", "2b", 0, 0, 0.5], ["F", "4e", 0, 0, 0.2748], ["F", "8h", 0.2148, 0.3396, 0]], "relaxed_in": "r²SCAN", "starting_structure": "a measured one from the Crystallography Open Database"}, "values": {"conductivity_W_per_m_K": null}, "ground_state": {"method": "r²SCAN", "program": "our DFT code", "energy_above_hull_meV_per_atom": 0, "magnetic_order": "none"}, "notes_on_the_results": {"notes": ["No conductivity was calculated, since the Boltzmann equation needs every phonon to be real.", "There are imaginary modes at 3 of the 5 wavevectors that were calculated. The lowest calculated mode is 15i cm⁻¹ at q = (1/4, 1/4, 0). It has 66% of its kinetic energy on F and 32% on Rb. F moves furthest. So the crystal would probably distort at 0 K, unless zero-point motion prevents it. Heat can make such a structure stable, which harmonic phonons can't show."]}, "run_times": {"this_property": ["Our DFT code, r²SCAN single point, 48 runs: from 9 s (10 atoms, 4×4×4 k-mesh) to 24 s (20 atoms, 32 k-points) on 4 vCPUs (AMD EPYC), summing to 14 min.", "Our DFT code, r²SCAN single point, 9 runs (40 atoms, 16 k-points): 15 to 18 s each on 16 vCPUs (AMD EPYC), summing to 2.4 min.", "Our DFT code, r²SCAN DFPT permittivity and Born charges with their ground state (10 atoms, 4×4×4 k-mesh, further k-points of its own for the field's response): 9 s on 16 vCPUs (AMD EPYC).", "phonopy, phonon spectrum and thermal properties from given force constants (10 atoms): 5 s on 4 vCPUs (Intel Xeon).", "phonopy, phonon density of states from given force constants (10 atoms): 3 s on 4 vCPUs (Intel Xeon).", "Together these used 99 vCPU-minutes."]}}